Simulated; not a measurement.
{"formula": "LaRh2B2C", "space_group": "I4/mmm", "property": "relaxed structure and formation energy", "method": {"name": "r²SCAN", "program": "dft", "known_error": "On alloys and other crystals with few anions or none in our tests, it missed measured formation enthalpies by 0.05 eV per atom and volumes by 1.5% on average. Its competing phases and elements may have used one too. Put on one zero, their energies agreed within 0.13 meV per atom in nine of ten, but about one magnetic run in fifty ended in another state."}, "notes": ["A learned potential took the relaxation's first steps, and DFT finished it. No distortion of lower symmetry was looked for, except any that an order of spins or orbitals brings, so the crystal may be unstable against one.", "The hull is built from a list of measured and predicted phases of these elements, in the same method. Most of those were relaxed by a learned potential and then loosely by DFT, which in a few left the potential's cell as it was.", "In our tests the cohesive energies of 22 transition metals missed by 0.4 eV per atom on average, and a compound carries its elements' errors in proportion.", "The states at the Fermi level are averaged over about 0.1 eV.", "Our list of phases has no other structure of this formula, so none was compared."], "values": {"formation_energy_eV_per_atom": -0.666, "energy_above_hull_meV_per_atom": 0, "cohesive_energy_eV_per_atom": 6.47, "band_gap_eV": 0.0, "states_at_fermi_level_per_eV_per_atom": 0.33, "unenhanced_sommerfeld_coefficient_mJ_per_K2_per_mol_of_atoms": 0.77, "density_g_per_cm3": 8.08, "volume_Å3_per_atom": 12.96, "magnetic_order": "none", "dimensions_of_bonding": 3, "is_polar": false, "nearest_neighbours_Å": {"B–C": 1.5, "Rh–B": 2.22, "La–C": 2.75}, "neighbours": {"La": "4 C at 2.75 Å, 10 B (8 at 3.13 and 2 at 3.65 Å), 8 Rh at 3.23 Å and 4 La at 3.89 Å", "Rh": "4 B at 2.22 Å, 4 Rh at 2.75 Å and 4 La at 3.23 Å [RhB₄ tetrahedron, angles 104 to 122°]", "B": "1 C at 1.50 Å and 4 Rh at 2.22 Å", "C": "2 B at 1.50 Å (180° apart) and 4 La at 2.75 Å"}, "lowest_mixture_of_other_formulas": [{"formula": "La2Rh5B4", "space_group": "Fmmm", "share_of_atoms": 0.733, "formation_energy_eV_per_atom": -0.762, "structure_is_from": "the Materials Project"}, {"formula": "LaB2C2", "space_group": "P4/mbm", "share_of_atoms": 0.167, "formation_energy_eV_per_atom": -0.525, "structure_is_from": "the Materials Project"}, {"formula": "C", "share_of_atoms": 0.1}], "energy_above_that_mixture_meV_per_atom": -19}, "structure": {"cell": {"a": 3.885, "c": 10.307}, "sites": [["La", "2a", 0, 0, 0], ["Rh", "4d", 0, 0.5, 0.25], ["B", "4e", 0, 0, 0.3544], ["C", "2b", 0, 0, 0.5]], "relaxed_in": "r²SCAN", "before_relaxation": {"source": "a calculated one from the Materials Project", "space_group": "I4/mmm", "cell": {"a": 3.904, "c": 10.36}, "sites": [["La", "2a", 0, 0, 0], ["Rh", "4d", 0, 0.5, 0.25], ["B", "4e", 0, 0, 0.355], ["C", "2b", 0, 0, 0.5]]}}, "notes_on_the_results": {"notes": ["Through its 4 C, La shares edges with 4 La, and corners with 4 La (La–C–La 180°). That count leaves out Rh and B.", "The formation energy is relative to double hcp La, fcc Rh, α-rhombohedral B and graphite.", "The relaxed crystal is itself among the listed phases, one from the Materials Project, and the Materials Project or the COD lists a sample in its space group.", "No lower state came from starting with parallel spins."]}, "run_times": {"relaxation_and_ground_state": ["r²SCAN single point, 5 runs (6 atoms): from 5 s (400 k-points, light settings) to 9 s (1,125 k-points) on 4 vCPUs (AMD EPYC), summing to 36 s.", "r²SCAN relaxation (6 atoms, 512 k-points, 5 steps): 11 s on 4 vCPUs (AMD EPYC).", "r²SCAN single point with band energies (6 atoms, 576 k-points, bands at 284 k-points): 14 s on 4 vCPUs (AMD EPYC).", "Together these used 4.1 vCPU-minutes."]}}